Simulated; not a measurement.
{"formula": "RbMgAsI6", "space_group": "P312", "property": "point defect", "of": {"defect": "Mg on As's site"}, "method": {"name": "r²SCAN+rVV10 supercell at one k-point, searched from several starting structures in PBEsol, corrected for its size, and set against HSE06's band edges", "program": "VASP 6.6.1, with our DFT code for the band edges and the permittivity, and pydefect 0.10.1 for the correction", "known_error": "This sort of defect wasn't checked systematically, but donors' levels deeper than 0.1 eV were 0.4 eV from measured ones on average, and anion vacancies' 0.6 eV, and localised holes were up to 0.8 eV too deep; formation energies were 0.5 eV off for Schottky and Frenkel pairs, nearly all in halides, and a like calculation of neutral oxygen vacancies was 0.8 eV off."}, "notes": ["Charges from +1 to −1 were calculated, in a supercell of 54 atoms whose images lie 12.9 Å apart. There, at one mean-value k-point, away from Γ, VASP relaxed eight defect structures with PBEsol, and then, with r²SCAN+rVV10, the best at each charge that the defect held. A relaxation stops, often at its first step in the second functional, once it is predicted to gain under 4 meV more in the first or 8 meV in the second, and that gain is counted. One that runs out of steps may have up to 50 meV left. The size correction (after Kumagai and Oba) uses a static permittivity of 5.6 to 13.1 by axis.", "The remaining notes are on the crystal's structure and ground state.", "The gap of a halide in r²SCAN+rVV10 is typically 25 to 35% too narrow, by our tests.", "With spin–orbit coupling a gap in r²SCAN+rVV10 is usually too narrow, so it needn't be nearer the real one than the gap without."], "caution": "Some of these results are doubtful; see the notes after them.", "structure": {"cell": {"a": 7.432, "c": 7.933}, "sites": [["Rb", "1a", 0, 0, 0], ["Mg", "1d", "1/3", "2/3", 0.5], ["As", "1f", "2/3", "1/3", 0.5], ["I", "6l", 0.3695, 0.003, 0.7104]], "relaxed_in": "r²SCAN+rVV10", "starting_structure": "a calculated one from the Alexandria database"}, "values": {"host_band_gap_eV": 3.22, "stable_charges": [0, -1], "further_charges_may_be_stable": true, "transition_levels": [{"charges": "0/-1", "above_valence_band_eV": 1.25, "below_conduction_band_eV": 1.97, "kind": "hole localised at the defect"}], "formation_energy_with_fermi_level_at_valence_band_top_eV": {"0": 0.48, "-1": 1.73}, "formation_energy_with_fermi_level_in_mid_gap_eV": 0.12, "growth_for_these_energies": {"chemical_potentials_from_elements_at_0_K_eV": {"Mg": -3.14, "As": 0.0}, "in_equilibrium_with": ["the phases into which the crystal would decompose, in its place", "elemental As", "solid AsI₃ from the Materials Project", "solid MgI₂ from the Materials Project"]}, "unpaired_electrons": {"0": 1, "-1": 0}, "capture_of_a_carrier": {"charge_before": 0, "captures": "electron", "zero_phonon_line_eV": 1.97, "relaxation_energy_eV": 1.24, "mean_phonon_energy_meV": 14, "huang_rhys_factor": 86.4, "classical_barrier_to_nonradiative_capture_eV": 0.11, "emission_peak_if_radiative_eV": 0.73, "emission_width_at_300_K_eV": 0.6}}, "ground_state": {"method": "r²SCAN+rVV10", "program": "our DFT code", "energy_above_hull_meV_per_atom": 56, "magnetic_order": "none"}, "notes_on_the_results": {"notes": ["Aligned by the mean electrostatic potential, HSE06's valence-band top lies 0.28 eV below r²SCAN+rVV10's, and its conduction-band bottom 0.22 eV above r²SCAN+rVV10's, whose gap is 2.71 eV with the supercell's settings. These values leave out spin–orbit coupling, which narrows the ground state's gap by 0.27 eV. Unless it is said below, a deep level stays put while those edges move, so its depth changes by that edge's shift.", "At the level (0/−1) the hole is localised on a pair of I that were 4.07 Å apart. Its energy is taken from the orbital that it empties, in the distorted cell with that orbital filled, since r²SCAN would spread it out, and moves with the valence-band top from r²SCAN to HSE06. It isn't known whether the defect can turn positive, since no starting structure put a second hole into the first one's distortion.", "At a charge of −1, it has 6 I at 2.92 Å, where As had 6 I at 2.88 Å. At a charge of 0 the defect has the localised hole. It is shared by two I, which close from 4.07 to 3.31 Å and hold 51% and 39% of its orbital.", "By these energies the crystal can't form from I₂ at 1000 K and 1 bar (−1.06 eV for I), so, of the growths that its competing phases allow, the one that needs the least of that gas is taken, whether or not it is the best. These energies put the crystal 56 meV per atom above its competing phases of other formulas, so it is taken as level with them, which narrows the chemical potentials' range or fixes them.", "At a charge of 0 the defect can capture an electron from the conduction-band bottom, which frees 1.97 eV. The atoms then move, by 14.4 amu^½ Å in mass-weighted distance, and give 1.24 eV to phonons, so the emission peaks at 0.73 eV. Of that relaxation, 0.18 eV is the correction for the cell's size, mostly for the ions' polarisation beyond it. The motion and its forces are only those within the cell. By the forces that set off that motion, the phonons' mean energy is 14 meV, and so the Huang–Rhys factor is 86. That makes the band 0.31 eV wide at half its height in the cold, and 0.60 eV at 300 K. The two states' parabolas cross 0.11 eV up, which is the classical barrier to capture without light. Any error in HSE06's gap passes into these energies. Stiff modes rule the phonons' mean energy, so the Huang–Rhys factor is a lower bound. The electron is taken from its band's edge, though by this method it first traps itself in this crystal, by 0.84 eV, which would lower the zero-phonon line by as much. In our tests in GaN, this method's emission peaks were 0.15 to 0.9 eV too low.", "These further numbers aren't settled. A state at a charge of +1 isn't counted, since this method can't put a further, loosely held hole on the same footing as the trapped first one. If it is counted, then by r²SCAN+rVV10's own states, at +1, 0 and −1, without the trapped one, (+1/0) lies 0.29 eV above the valence-band top.", "By this method a hole also traps itself in the perfect crystal, by 0.43 eV, so no more than the rest of its depth binds it to the defect.", "With the Fermi level less than 1.49 eV below the conduction-band bottom its energy is below zero, so it would form until it had pushed the Fermi level back. No growth is in equilibrium with so unstable a crystal. Its own atoms' chemical potentials are on average 0.06 eV higher than those that are used, and one element's may be many times that, which would shift the formation energies, but not the levels.", "Only the nearest neighbours are listed, so longer bonds may be left out. HSE06 often makes so wide a gap too narrow, by a few tenths of an eV or, in the widest, by over 2 eV, so levels may lie further from one edge or both than is given, and one just inside the true gap may be missed. The edges' error also passes into the formation energies of charged states, and of those with a shallow or localised carrier."]}, "run_times": {"this_property": ["Our DFT code, r²SCAN single point, 2 runs (9 atoms): 11 s (3×3×3 k-mesh) and 23 s (5×5×5 k-mesh) on 4 vCPUs (Intel Xeon).", "Our DFT code, r²SCAN single point with band energies, 4 runs (9 atoms): from 13 s (4×4×4 k-mesh, bands at 4 k-points) to 30 s (3×3×3 k-mesh, bands at 36 k-points) on 4 vCPUs (Intel Xeon), summing to 1.7 min.", "Our DFT code, HSE06 single point with band energies (9 atoms, 3×3×3 k-mesh, bands at 4 k-points): 74 s on 16 vCPUs (Intel Xeon).", "Our DFT code, r²SCAN DFPT Γ-point phonons, permittivity and Born charges with their ground state (9 atoms, 4×4×4 k-mesh, further k-points of its own for the field's response): 75 s on 16 vCPUs (Intel Xeon).", "pydefect, finite-size charge corrections, 15 runs: 2 to 3 s each on 4 vCPUs (AMD EPYC), summing to 39 s.", "Its runs, timed or not, include those on the perfect crystal, and any on an element, but not those behind its hull of competing phases."]}}